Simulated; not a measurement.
{"formula": "RbHg(HF2)F4", "space_group": "P-1", "property": "orbital make-up of the electronic states", "method": {"name": "r²SCAN, with Löwdin's projections of the states", "program": "our DFT code", "known_error": "In our tests on 61 crystals, our DFT code and VASP agreed within 0.05 eV on a centre and 1 point on a share nine times in ten, but another choice of orbitals often changes a share by 10 to 60% of itself, and typically moves a centre by 0.1 eV, or by 0.3 for an early metal's d and 0.7 for a metal's p."}, "notes": ["Our DFT code projects the states on free atoms' orbitals, made orthogonal by Löwdin's method, and our own script averages over energy, so counts and shares are approximate.", "A shell's centre is the mean energy of the middle 80% of its filled states, over all its element's atoms, and its marks are the means around their 10% and 90% points. Its count includes its share of the bonds, so a formally empty shell has one too.", "What a shell has below the lowest energy that is counted, as in the 2s bands of N, O and F, is left out, so its count can be short.", "Energies are from the valence-band top, and states are counted down to −12 eV, or −17 for Rb 4p and Hg 5d. A shell may have gaps between its marks, so its centre is a mean and needn't be a level. Weight in a distant band can pull a mark far out, and the centre too.", "The shares of the highest filled and the lowest empty state are means over any states that are degenerate with them. Those within 0.3 eV can differ, since a flatter band nearby can outweigh that state.", "The rest of the states lies in shells that aren't named, such as most elements' outer s, or in no orbital, as between the atoms. Most metals' empty p shells aren't projected on, so their neighbours' counts and shares take in part of that weight.", "These states are calculated without spin–orbit coupling, which would split Hg 5d and Rb 4p.", "The remaining notes are on the crystal's structure and ground state.", "The gap of a halide in r²SCAN is typically 25 to 35% too narrow, by our tests."], "caution": "The crystal's structure or ground state is in some doubt; see the notes after the results.", "values": {"filled_shells": {"Rb 4p": {"electrons_per_atom": 6.0, "centre_eV": -6.55, "lower_mark_eV": -6.8, "upper_mark_eV": -6.2}, "Hg 5d": {"electrons_per_atom": 9.1, "centre_eV": -6.14, "lower_mark_eV": -7.5, "upper_mark_eV": -2.3}, "H 1s": {"electrons_per_atom": 0.3, "centre_eV": -4.86, "lower_mark_eV": -5.2, "upper_mark_eV": -4.2}, "F 2p": {"electrons_per_atom": 5.6, "centre_eV": -1.88, "lower_mark_eV": -4.9, "upper_mark_eV": -0.4}}, "shares_within_0.3_eV_of_the_valence_band_top_percent": {"F 2p": 90, "Hg 5d": 8, "the rest": 1}, "shares_within_0.3_eV_of_the_conduction_band_bottom_percent": {"F 2p": 66, "Hg 5d": 32, "the rest": 2}, "shares_of_the_highest_filled_state_percent": {"F 2p": 90, "Hg 5d": 9, "the rest": 1}, "shares_of_the_lowest_empty_state_percent": {"F 2p": 65, "Hg 5d": 33, "the rest": 2}}, "structure": {"cell": {"a": 4.769, "b": 4.726, "c": 6.023, "alpha": 89.83, "beta": 97.23, "gamma": 99.82}, "sites": [["Rb", "1a", 0, 0, 0], ["Hg", "1h", 0.5, 0.5, 0.5], ["H", "1e", 0.5, 0.5, 0], ["F", "2i", 0.1544, 0.5499, 0.3121], ["F", "2i", 0.3026, 0.1364, 0.589], ["F", "2i", 0.4234, 0.6669, 0.8817]], "relaxed_in": "r²SCAN", "starting_structure": "a calculated one from the Alexandria database"}, "ground_state": {"method": "r²SCAN", "program": "our DFT code", "energy_above_hull_meV_per_atom": 0, "magnetic_order": "none"}, "notes_on_the_results": {"notes": ["The highest energy at which Rb 4p holds most of the states is −6.30 eV, and the next band begins 0.10 eV above that.", "The remaining notes are on the crystal's structure and ground state.", "The crystal's relaxation moved far from the starting structure."]}, "run_times": {"this_property": ["Our DFT code, r²SCAN single point with density of states (9 atoms, 180 k-points, 1,440-point k-mesh for the density of states): 47 s on 16 vCPUs (Intel Xeon)."]}}